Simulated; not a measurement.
{"material": "amorphous SiO₂/largely crystalline HfO₂ with an oxide layer of Ho, at 10.9×10¹⁴ cations/cm²", "family": "thinner and thicker dipole layers between amorphous silica and largely crystalline hafnia", "design": {"dopant": "Ho", "codopant": null, "share": 50, "cations": 12}, "added_cations_1e14_per_cm2": {"Ho": 10.88}, "method": "Learned potentials made this structure. NEP89 quenched the two films, and PET-MAD relaxed them, and then, with every mass set to 25 u, melted the middle of the stack at 5000 K, held it at 3200 K for 4.5 ps, cooled it to 1400 K in 9 ps and then to 100 K, and relaxed it. r²SCAN in our DFT code at 500 eV (PAW, Γ point, dipole correction) then relaxed it for up to 12 steps, towards 0.12 eV/Å. Atoms tagged 0 stayed where the potentials put them, and those tagged 2 moved as one body. The undoped stacks' and crystalline oxides' values were calculated beforehand in our DFT code, with the same PAW files. A threshold shift is the vacuum step of a blank, which is the same stack with a layer of HfO₂, less this stack's. The learned potential is poor for open 4f shells, so it melted Y in place of Ho, and only the DFT relaxation tells the two apart. There Ho is trivalent, with its 4f electrons held in the core, so their levels are left out of the gap. The blank's layer has as many cations as this one. What HSE06 adds to the blank is taken from a blank with eight. No cell was tested for whether bonds still join the silica to the hafnia.", "check_against_measurements": "At this dose the method failed its check. With La, Al and Y, mean shifts from the blank were 0.37 V off, where predicting no shift gives 0.29, though the three came out in the measured order. From the stack with no layer, which wasn't the check's zero, they were 0.20 V off. The measured values were interpolated or scaled from other doses, and the other elements and quantities are unchecked at this one. No measured shift was compared for Ho.", "limits": "There is no silicon channel, gate metal or fixed charge, and the layer was put at the interface by hand. The potentials have no explicit long-range electrostatics. PET-MAD's energies favour large dipoles more than r²SCAN's do, so it probably exaggerates differences between layers. The slab's free faces can set its gap. The melt's height is fixed by an assumed volume for each oxide, which the added thickness mostly repeats.", "note": "This is one small glass. Its step scatters from glass to glass by 0.6 to 1.2 V, depending on the layer, so only the mean of many is a prediction. A state's shares are as our DFT code divides it among the atoms, and another division would give other shares.", "caution": "Some of these results are doubtful; see the notes after them.", "zero_of_the_shifts": "The blank only adds HfO₂ to HfO₂, which should shift nothing, yet its vacuum step lies 0.41 ± 0.05 V from that of the stack with no layer, for an unknown cause. So the zero of these shifts is unsure by about that much, and those from the blank were mostly more negative than the measured ones.", "threshold_shift_of_all_cells_V": {"mean": -0.715, "standard_error": 0.075, "cells": 128, "mean_from_the_stack_with_no_layer": -0.305}, "r2SCAN": {"vacuum_step_hafnia_less_silica_eV": 1.078, "slab_gap_eV": 2.892, "highest_filled_state_shares": {"Si": 0.0, "O": 0.96, "Hf": 0.04, "Ho": 0.0}, "lowest_empty_state_shares": {"Si": 0.18, "O": 0.68, "Hf": 0.04, "Ho": 0.09}, "threshold_shift_V": -1.783, "largest_force_left_eV_per_angstrom": 0.148, "dopants": {"Ho": {"effective_coordination_number": 5.55, "oxygen_bond_angstrom": 2.278, "share_of_its_oxygens_on_Si": 0.43, "share_of_its_oxygens_on_Hf": 0.67}}, "Si_O_Si_bridges": 39, "oxygens_on_one_Si": 18, "O_O_bonds": 0}, "structure_from_the_learned_potentials": {"cell_angstrom": [10.5, 10.5, 30.0], "elements": "Si Si O O Si O Si O O O O O Si O O O Si O O O O Si O O Si O O O O O Si O O O O O O Si O O Si O O O Si O O O O O O Si O Si O O O Si O Si Si O Si Si Si Si Si O Si O Si O O O O Hf O Hf O O Hf O O Hf Hf Hf O Hf Hf O Hf O O O O O O O O Hf Hf O O O Hf Hf O Hf O O O O O Hf O O Hf Hf O O O Hf O O O O O Hf O O O Hf Hf O O O O Hf Hf Hf O O O O O O O Ho O O Ho Ho Ho Ho O O O O O Ho Ho O O Ho Ho O Ho Ho O O O Ho O O", "tags": "111011001010100101001111001110011000111011100111001000000111101000000110222122221111121121111222212122212212221121122211112111211122212211212121111111111111111111111111111111", "positions_angstrom": [[8.165, 7.968, 10.986], [10.17, 4.715, 11.307], [9.352, 7.681, 9.882], [8.092, 8.083, 7.584], [0.166, 2.624, 8.961], [8.606, 7.644, 12.487], [3.524, 4.917, 7.609], [3.116, 3.634, 6.665], [3.522, 0.584, 10.637], [4.098, 6.416, 5.117], [3.996, 1.544, 13.166], [0.769, 2.7, 5.688], [0.172, 1.014, 11.636], [2.774, 8.664, 6.087], [2.64, 6.227, 7.25], [7.503, 1.263, 9.594], [5.498, 5.743, 5.75], [0.188, 3.91, 9.983], [1.29, 6.825, 5.162], [4.812, 10.078, 5.681], [3.222, 8.505, 10.303], [4.822, 3.654, 9.795], [0.939, 5.664, 11.713], [5.569, 9.792, 9.822], [6.309, 0.128, 5.876], [5.06, 5.32, 7.256], [7.839, 9.559, 11.018], [4.202, 3.106, 11.214], [3.598, 4.506, 9.173], [6.863, 2.955, 7.319], [2.055, 2.389, 6.644], [5.178, 2.276, 9.012], [9.072, 2.904, 14.927], [10.346, 6.828, 7.503], [1.585, 2.335, 8.203], [8.13, 5.674, 8.597], [0.627, 10.007, 12.152], [6.749, 0.136, 10.52], [3.197, 1.355, 15.753], [6.619, 6.899, 5.694], [10.108, 4.001, 14.319], [10.452, 1.376, 10.013], [3.85, 5.8, 12.131], [3.594, 10.123, 8.117], [2.75, 7.057, 5.856], [8.629, 5.153, 11.03], [6.191, 4.477, 10.04], [6.0, 1.139, 11.624], [6.418, 1.572, 5.116], [9.166, 7.465, 5.262], [9.236, 1.172, 12.417], [3.431, 10.082, 6.51], [10.021, 4.987, 5.751], [7.791, 7.989, 5.976], [2.642, 0.963, 6.146], [6.151, 4.342, 5.142], [6.517, 0.387, 7.461], [5.003, 5.386, 13.274], [1.382, 1.948, 12.282], [3.924, 9.793, 9.679], [4.379, 1.513, 11.617], [9.66, 3.036, 7.672], [7.398, 5.519, 10.039], [9.029, 7.041, 8.423], [10.364, 6.546, 5.892], [6.956, 3.012, 5.686], [6.589, 1.735, 8.346], [8.534, 3.008, 5.289], [9.867, 3.431, 6.097], [9.862, 3.82, 12.652], [1.329, 8.251, 15.511], [7.341, 9.453, 5.423], [5.885, 7.402, 24.877], [8.277, 9.15, 22.87], [3.077, 0.401, 24.825], [7.668, 6.491, 14.183], [5.556, 2.151, 23.066], [9.694, 0.398, 23.356], [5.884, 0.402, 24.878], [3.028, 9.152, 22.868], [4.938, 2.074, 20.059], [4.512, 3.829, 21.134], [9.578, 4.121, 21.253], [1.335, 2.974, 18.905], [8.251, 4.063, 19.709], [7.028, 9.15, 24.455], [9.854, 7.491, 21.254], [5.374, 0.364, 14.438], [4.443, 7.401, 23.351], [8.486, 8.021, 15.082], [0.839, 9.023, 20.709], [7.113, 10.442, 13.704], [5.182, 0.5, 18.594], [5.556, 5.65, 23.065], [3.027, 2.152, 22.868], [0.635, 0.398, 24.881], [3.027, 5.654, 22.869], [6.281, 2.048, 15.018], [8.325, 3.902, 24.83], [3.503, 5.512, 20.746], [1.78, 5.648, 24.456], [5.884, 3.902, 24.879], [0.305, 9.15, 23.068], [9.664, 5.853, 19.187], [7.03, 5.65, 24.456], [1.78, 2.149, 24.456], [6.776, 8.919, 20.038], [7.029, 2.15, 24.456], [0.635, 3.899, 24.884], [3.075, 3.901, 24.824], [1.763, 4.322, 20.403], [10.356, 0.265, 20.973], [8.277, 2.152, 22.871], [4.182, 7.952, 15.129], [5.281, 3.699, 17.18], [3.077, 7.402, 24.827], [9.692, 7.399, 23.356], [4.444, 3.902, 23.352], [4.688, 8.322, 18.408], [1.21, 3.87, 14.503], [9.769, 2.642, 19.122], [0.293, 5.654, 20.81], [0.305, 5.649, 23.069], [1.006, 0.975, 18.174], [1.811, 6.947, 20.288], [7.789, 7.563, 17.976], [0.304, 2.149, 23.071], [4.719, 9.088, 20.297], [4.412, 7.337, 21.202], [4.641, 0.444, 21.182], [0.636, 7.399, 24.881], [1.781, 9.148, 24.455], [9.692, 3.899, 23.357], [3.819, 9.512, 13.703], [8.326, 7.401, 24.83], [8.326, 0.4, 24.828], [3.919, 5.635, 18.878], [8.145, 7.454, 19.926], [4.444, 0.402, 23.353], [9.754, 0.57, 18.992], [5.555, 9.152, 23.065], [6.793, 2.702, 19.521], [8.277, 5.653, 22.871], [10.095, 8.992, 19.148], [6.915, 7.002, 10.54], [7.076, 5.782, 19.933], [6.5, 4.743, 13.055], [2.395, 3.968, 12.66], [2.626, 8.901, 16.363], [5.451, 6.886, 13.874], [2.691, 7.264, 18.114], [6.628, 9.461, 17.76], [2.397, 7.478, 11.973], [7.67, 2.456, 13.328], [0.538, 9.52, 14.889], [4.005, 6.439, 16.386], [3.232, 2.222, 18.977], [9.463, 5.469, 14.654], [8.057, 4.391, 17.712], [9.182, 6.259, 16.886], [3.393, 3.649, 16.161], [1.622, 4.071, 17.398], [5.392, 9.435, 15.865], [9.118, 9.548, 13.601], [5.861, 5.725, 17.763], [8.153, 0.565, 17.749], [3.118, 0.269, 17.743], [2.12, 0.457, 13.95], [0.706, 7.252, 16.599], [2.581, 9.383, 19.631], [2.174, 7.503, 14.271], [7.13, 2.566, 17.021], [4.043, 4.383, 14.14], [7.042, 5.934, 15.898]]}, "structure_after_r2SCAN": {"cell_angstrom": [10.5, 10.5, 30.0], "elements": "Si Si O O Si O Si O O O O O Si O O O Si O O O O Si O O Si O O O O O Si O O O O O O Si O O Si O O O Si O O O O O O Si O Si O O O Si O Si Si O Si Si Si Si Si O Si O Si O O O O Hf O Hf O O Hf O O Hf Hf Hf O Hf Hf O Hf O O O O O O O O Hf Hf O O O Hf Hf O Hf O O O O O Hf O O Hf Hf O O O Hf O O O O O Hf O O O Hf Hf O O O O Hf Hf Hf O O O O O O O Ho O O Ho Ho Ho Ho O O O O O Ho Ho O O Ho Ho O Ho Ho O O O Ho O O", "tags": "111011001010100101001111001110011000111011100111001000000111101000000110222122221111121121111222212122212212221121122211112111211122212211212121111111111111111111111111111111", "positions_angstrom": [[8.156, 7.97, 10.983], [10.138, 4.62, 11.324], [9.338, 7.724, 9.861], [8.092, 8.083, 7.584], [0.156, 2.579, 8.961], [8.634, 7.658, 12.466], [3.524, 4.917, 7.609], [3.116, 3.634, 6.665], [3.492, 0.561, 10.638], [4.098, 6.416, 5.117], [3.879, 1.664, 13.14], [0.769, 2.7, 5.688], [0.162, 0.937, 11.593], [2.774, 8.664, 6.087], [2.64, 6.227, 7.25], [7.457, 1.248, 9.617], [5.498, 5.743, 5.75], [0.148, 3.846, 9.981], [1.29, 6.825, 5.162], [4.812, 10.078, 5.681], [3.175, 8.472, 10.278], [4.821, 3.644, 9.774], [0.922, 5.544, 11.738], [5.532, 9.765, 9.805], [6.309, 0.128, 5.876], [5.06, 5.32, 7.256], [7.759, 9.547, 11.058], [4.197, 3.088, 11.169], [3.594, 4.506, 9.161], [6.863, 2.955, 7.319], [2.055, 2.389, 6.644], [5.161, 2.274, 8.967], [9.08, 2.787, 14.927], [10.346, 6.828, 7.503], [1.585, 2.335, 8.203], [8.13, 5.674, 8.597], [0.681, 9.944, 12.084], [6.687, 0.114, 10.532], [3.471, 1.186, 15.667], [6.619, 6.899, 5.694], [10.078, 3.89, 14.276], [10.434, 1.3, 9.958], [3.802, 5.758, 12.065], [3.594, 10.123, 8.117], [2.75, 7.057, 5.856], [8.641, 5.162, 11.016], [6.194, 4.457, 9.991], [5.932, 1.079, 11.65], [6.418, 1.572, 5.116], [9.166, 7.465, 5.262], [9.235, 1.069, 12.373], [3.431, 10.082, 6.51], [10.021, 4.987, 5.751], [7.791, 7.989, 5.976], [2.642, 0.963, 6.146], [6.151, 4.342, 5.142], [6.517, 0.387, 7.461], [4.99, 5.396, 13.186], [1.363, 1.888, 12.215], [3.886, 9.765, 9.688], [4.331, 1.507, 11.62], [9.66, 3.036, 7.672], [7.399, 5.512, 10.046], [9.029, 7.041, 8.423], [10.364, 6.546, 5.892], [6.956, 3.012, 5.686], [6.589, 1.735, 8.346], [8.534, 3.008, 5.289], [9.867, 3.431, 6.097], [9.756, 3.708, 12.621], [1.364, 8.239, 15.414], [7.341, 9.453, 5.423], [6.025, 7.363, 24.715], [8.417, 9.112, 22.707], [3.217, 0.362, 24.662], [7.663, 6.395, 14.098], [5.696, 2.113, 22.904], [9.834, 0.359, 23.193], [6.024, 0.363, 24.715], [3.168, 9.114, 22.705], [5.12, 2.111, 19.849], [4.644, 3.812, 20.927], [9.766, 4.074, 21.078], [1.509, 2.894, 18.687], [8.424, 4.068, 19.571], [7.169, 9.112, 24.292], [9.961, 7.437, 21.106], [5.233, 0.506, 14.573], [4.583, 7.363, 23.188], [8.444, 7.952, 15.022], [0.89, 9.003, 20.61], [7.179, 10.709, 13.915], [5.507, 0.854, 18.117], [5.696, 5.612, 22.903], [3.167, 2.114, 22.706], [0.775, 0.359, 24.718], [3.167, 5.616, 22.706], [6.096, 2.264, 15.078], [8.465, 3.863, 24.667], [3.597, 5.475, 20.592], [1.921, 5.61, 24.293], [6.024, 3.864, 24.716], [0.446, 9.111, 22.905], [9.798, 5.854, 19.002], [7.17, 5.612, 24.293], [1.92, 2.11, 24.293], [6.806, 8.878, 19.876], [7.17, 2.111, 24.293], [0.775, 3.86, 24.721], [3.216, 3.862, 24.661], [1.896, 4.322, 20.122], [10.463, 0.266, 20.807], [8.417, 2.114, 22.708], [4.256, 7.997, 15.021], [5.358, 3.688, 17.434], [3.217, 7.363, 24.664], [9.833, 7.36, 23.193], [4.584, 3.863, 23.189], [4.633, 8.72, 18.319], [1.17, 3.738, 14.41], [9.933, 2.628, 18.892], [0.421, 5.631, 20.63], [0.445, 5.61, 22.906], [1.156, 0.876, 17.977], [1.926, 6.941, 20.149], [7.807, 7.523, 17.827], [0.444, 2.111, 22.908], [4.772, 9.049, 20.305], [4.54, 7.269, 21.087], [4.826, 0.456, 20.943], [0.777, 7.36, 24.718], [1.922, 9.109, 24.292], [9.833, 3.86, 23.194], [3.893, 9.636, 13.627], [8.466, 7.363, 24.668], [8.466, 0.361, 24.666], [4.11, 5.852, 18.786], [8.272, 7.495, 19.772], [4.584, 0.364, 23.19], [9.899, 0.56, 18.815], [5.695, 9.113, 22.902], [7.038, 2.664, 19.483], [8.417, 5.614, 22.708], [10.082, 8.945, 19.057], [6.916, 6.996, 10.532], [7.249, 5.785, 19.807], [6.471, 4.747, 12.936], [2.418, 3.877, 12.697], [2.652, 8.912, 16.241], [5.455, 6.9, 13.738], [2.803, 7.345, 18.018], [6.709, 9.491, 17.665], [2.312, 7.353, 11.888], [7.653, 2.316, 13.42], [0.514, 9.487, 14.81], [4.225, 6.617, 16.369], [3.329, 2.066, 18.903], [9.46, 5.373, 14.591], [8.132, 4.364, 17.575], [9.22, 6.238, 16.771], [3.77, 3.418, 16.087], [1.962, 3.882, 17.153], [5.463, 9.421, 15.786], [9.044, 9.537, 13.659], [6.028, 5.715, 17.72], [8.291, 0.506, 17.611], [3.328, 0.168, 17.722], [2.092, 0.348, 13.812], [0.772, 7.198, 16.478], [2.618, 9.386, 19.594], [2.222, 7.564, 14.13], [7.142, 2.447, 17.096], [4.055, 4.428, 14.121], [7.039, 5.832, 15.777]]}, "notes_on_the_results": {"known_limit": "Where our DFT code holds a lanthanide's 4f shell in the core, it uses pslibrary's PAW files with an added f projector. That projector was set by agreement with VASP, so a repeat in VASP isn't wholly independent. "}, "run_times": ["melt and quench of 2 cells with the learned potential PET-MAD, 64 runs (174 atoms): 2,765 to 5,926 s each on 4 vCPUs (AMD EPYC, Intel Xeon).", "r²SCAN relaxation in our DFT code, 128 runs (174 atoms): 174 to 1,104 s each on 16 vCPUs (AMD EPYC, Intel Xeon).", "HSE06 single point in our DFT code, 4 runs (174 atoms): 585 to 1,023 s each on 16 vCPUs (AMD EPYC, Intel Xeon)."]}